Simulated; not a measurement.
{"formula": "Li4GeRuO6", "space_group": "C2", "property": "band gap", "method": {"name": "HSE06, without phonons or spin–orbit coupling", "program": "dft", "known_error": "In our one test on a magnet of a 4d or 5d metal HSE06's gap was about 2 eV wider than the measured one, and in 44 magnetic insulators of 3d metals it missed by 0.7 eV on average."}, "notes": ["The least direct gap is taken within one spin.", "HSE06's band edges were sought on its k-mesh, at points where the ground state's bands lie at or near their edges, and where its own levels pointed to a narrower gap. So a place that symmetry doesn't fix is usually taken from those bands, and is only rough.", "Coordinates of k are in the reciprocal axes of the conventional cell.", "The remaining notes are on the crystal's structure and ground state.", "r²SCAN can choose the wrong magnetic order, or give one to a crystal that really has none."], "caution": "Some of these results are doubtful; see the notes after them.", "values": {"band_gap_eV": 1.74, "gap_type": "indirect", "valence_top_at": "near k = (0.6, 0, 0.09)", "conduction_bottom_at": "near k = (0.67, 0, −0.44)", "least_direct_gap_eV": 1.78, "least_direct_gap_at": "near k = (0.69, 0, −0.52)"}, "structure": {"cell": {"a": 5.071, "b": 8.764, "c": 5.059, "beta": 109.91}, "sites": [["Li", "2a", 0, 0, 0], ["Li", "2a", 0, 0.3255, 0], ["Li", "2a", 0, 0.6625, 0], ["Li", "2b", 0, 0.1628, 0.5], ["Ge", "2b", 0, 0.4955, 0.5], ["Ru", "2b", 0, 0.8297, 0.5], ["O", "4c", 0.2191, 0.6553, 0.7291], ["O", "4c", 0.2344, 0.4876, 0.276], ["O", "4c", 0.2447, 0.3447, 0.727]], "relaxed_in": "r²SCAN", "starting_structure": "a calculated one from the Open Quantum Materials Database"}, "ground_state": {"method": "r²SCAN", "program": "dft", "energy_above_hull_meV_per_atom": 12, "band_gap_eV": 0.21, "magnetic_order": "ferromagnetic", "kind_of_order_is_decided_in_this_method": false}, "notes_on_the_results": {"notes": ["Both edges belong to the minority spin.", "HSE06 can hold up moments and open a false gap in a compound of a 4d or 5d metal that is really a metal, as many ruthenates and molybdates are.", "The remaining notes are on the crystal's structure and ground state.", "The magnetic order is undecided, since the lowest states are too close to rank with confidence.", "The gap depends on the order: in r²SCAN and on the same k-points, another state, with opposed spins and no net moment, has a gap that is 0.10 eV wider.", "The ground state leaves out spin–orbit coupling, which is strong on Ru, and can change or remove the moments, and with them the order and any gap."]}, "run_times": {"this_property": ["HSE06 single point with band energies (12 atoms, 4×4×4 k-mesh, bands at 3 k-points, spin-polarised): 47 s on 16 vCPUs (Intel Xeon)."]}}